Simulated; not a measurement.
{"formula": "SrAu2Si2", "space_group": "I4/mmm", "property": "dilute substitutional solute", "of": {"solute": "B", "on_the_site_of": "Si"}, "method": {"name": "r²SCAN supercell, relaxed in a fixed cell and corrected for its strain", "program": "dft", "known_error": "In pure non-magnetic metals, plain r²SCAN missed 22 measured heats of solution by 0.13 eV on average and up to 0.5, 32 changes of volume by 0.6 Å³ and up to 3.8, with transition metals' the worst, and 18 bindings with a vacancy by 0.07 eV and up to 0.2, and all three heats at saturation were 0.3 to 0.7 eV too high; no compound was checked."}, "notes": ["One atom of B took the place of one of Si in a supercell of 50 atoms that repeats every 9.9 Å, and the atoms were relaxed in the fixed cell.", "The values leave out spin–orbit coupling."], "caution": "The crystal's structure or ground state is in some doubt; see the notes after the results.", "structure": {"cell": {"a": 4.429, "c": 10.126}, "sites": [["Sr", "2a", 0, 0, 0], ["Au", "4d", 0, 0.5, 0.25], ["Si", "4e", 0, 0, 0.3829]], "relaxed_in": "r²SCAN", "starting_structure": "a calculated one from the Materials Project"}, "values": {"replaces": "Si", "heat_of_solution_from_its_element_eV": 1.7, "chemical_potential_of_the_replaced_atom_for_that_heat_from_its_element_eV": 0.0, "heat_of_solution_at_saturation_eV": 2.0, "change_of_volume_Å3_per_solute_atom": -10.4}, "ground_state": {"method": "r²SCAN", "program": "dft", "energy_above_hull_meV_per_atom": 7, "magnetic_order": "none"}, "notes_on_the_results": {"notes": ["Its heat of solution on Si is 1.70 eV, counted from α-rhombohedral B (space group R-3m). That is for the growth of the host that favours the solute most, with a chemical potential, counted from the element at 0 K, of 0.00 eV for Si, in equilibrium with elemental Si. At saturation the heat on Si is 2.00 eV, with chemical potentials, counted from the elements at 0 K, of −0.30 eV for B and 0.00 eV for Si, in equilibrium with elemental Si, solid SrAu₃Si (structure by analogy), solid Sr₂AuSi₃ from OQMD and solid SrB₆ from the Materials Project. That heat depends on how stable solid SrAu₃Si and solid Sr₂AuSi₃ really are, for which only a predicted structure was used. The higher the heat at saturation, the less dissolves there. The other elements' sites weren't calculated, and may be cheaper.", "Relaxing moves the nearest atoms: 1 Si by 0.22 Å inwards; 4 Au by 0.18 Å inwards on average. The B ends 0.08 Å off the site, and as nearest neighbours has 1 Si at 2.07 Å and 4 Au at 2.44 to 2.48 Å. By the cell's stress and the host's bulk modulus, each atom of B would shrink the crystal by 10.4 Å³, or 52% of a mean atom's volume. For the fixed cell's strain, 0.02 eV has been taken off its energy there. This state has no moments, and no run started with one on the solute.", "No site between the atoms was calculated, and B usually prefers one in a metal. The cell was relaxed again after the B had been pushed 0.3 Å off its place, so that no symmetry could hold it. That gained no more than 0.02 eV. A lower form may still have been missed. Zero-point motion and the entropy of vibrations are left out.", "The remaining notes are on the crystal's structure and ground state.", "Learned potentials relaxed some other structures of this formula and put them higher, and DFT didn't calculate them, so one may still be lower."]}, "run_times": {"this_property": ["Choice of a supercell: 3 s on 16 vCPUs (AMD EPYC).", "r²SCAN single point, 4 runs: from 23 s (5 atoms, 1,500 k-points) to 3.4 min (50 atoms, 150 k-points) on 16 vCPUs (AMD EPYC), summing to 4.6 min.", "r²SCAN relaxation in a fixed cell, 3 runs (50 atoms, 18 k-points): from 40 s (4 steps) to 52 s (5 steps) on 16 vCPUs (AMD EPYC), summing to 2.2 min.", "Together these used 1.8 vCPU-hours.", "Its runs, timed or not, include those on the perfect crystal, but not any shared ones behind its elements' energies and its competing phases."]}}